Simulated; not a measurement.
{"formula": "MgZnPdF6", "space_group": "P-31c", "property": "magnetic ordering temperature, exchange couplings and magnons", "method": {"name": "r²SCAN fit to collinear orders' energies, with a classical Monte Carlo", "program": "The DFT code and UppASD 6.0.2", "known_error": "On insulators in our tests, it came within a quarter of the measured ordering temperature for 8 of 17, and was mostly too high."}, "notes": ["These values belong to the calculated collinear order, which may well not be the real one, and another order would have others.", "The couplings are from the energies of collinear orders, with the relaxed crystal held. 11 runs were made, in cells of up to 36 atoms. The k-meshes have 24 to 48 points.", "The model leaves out anisotropy, which can hold a collinear order against a small gain.", "The Curie–Weiss temperature is much rougher than an ordering temperature, and can have the wrong sign where couplings compete.", "A coupling's neighbours are the number of such pairs that an atom of its first site has, on average.", "With the same couplings, quantum spins S would have mean-field and Curie–Weiss temperatures (S + 1)/S times as large as these classical ones.", "The remaining notes are on the crystal's structure and ground state.", "r²SCAN can choose the wrong magnetic order, or give one to a crystal that really has none."], "caution": "Some of these results are doubtful; see the notes after them.", "structure": {"cell": {"a": 5.219, "c": 9.154}, "sites": [["Mg", "2c", "1/3", "2/3", 0.25], ["Zn", "2d", "2/3", "1/3", 0.25], ["Pd", "2b", 0, 0, 0], ["F", "12i", 0.0061, 0.3524, 0.1341]], "relaxed_in": "r²SCAN", "starting_structure": "a calculated one from the Alexandria database"}, "values": {"neel_temperature_K": null, "mean_field_temperature_K": null, "curie_weiss_temperature_K": -26, "model_keeps_the_order": false, "magnon_bandwidth_meV": null, "mean_spins_with_what_they_induce_μB": {"Pd": 2.0}, "chief_couplings": [{"pair": "Pd–Pd", "distance_Å": 5.22, "neighbours": 6, "spins": "parallel", "J_meV": -0.03}, {"pair": "Pd–Pd", "distance_Å": 6.94, "neighbours": 6, "spins": "opposed", "J_meV": -1.07}]}, "ground_state": {"method": "r²SCAN", "program": "dft", "energy_above_hull_meV_per_atom": 30, "magnetic_order": "antiferromagnetic"}, "notes_on_the_results": {"notes": ["They are fitted to E = −Σ J e·e over pairs of unit vectors, so a positive J favours parallel spins. There are 4 couplings, out to 9.2 Å, which take in those of longer bonds. Of the couplings, 2 are too small to tell from none, and taken as none. The fit has no separate term for 2 bonds within that reach. The fit misses the energies by 0.00 meV per spin, where those energies span 6.4 meV per spin.", "All of one atom's couplings add up to: Pd +6.23 meV. In such a sum each counts as positive where it favours this order. In the model, parallel spins lie 6.4 meV per spin above this order, with the structure held.", "Cooled in UppASD, the model ends in a spiral or canted state, 0.14 meV per spin below this order. That gain is 4.3% of the cooled state's energy. In that state the Pd–Pd pairs at 5.22 Å that are parallel in this order have a mean cosine of −0.50.", "In a classical Monte Carlo (UppASD) the cooled state orders at 19 K, against 25 K in mean field. Since that state isn't the collinear order that was calculated, neither of its temperatures is given as a value.", "The remaining notes are on the crystal's structure and ground state.", "Without a U, the gap in r²SCAN of a compound with moments on an open d shell can be several times too narrow."]}, "run_times": {"this_property": ["r²SCAN single point, 2 runs (18 atoms, 48 k-points, spin-polarised): 11 to 13 s each on 4 vCPUs (AMD EPYC).", "r²SCAN single point, 9 runs (36 atoms, spin-polarised): from 10 s to 20 s (both of those: 24 k-points) on 16 vCPUs (AMD EPYC), summing to 2.1 min.", "UppASD, classical Heisenberg Monte Carlo temperature scan with the model's ground state (2 spins and 12 couplings per cell, supercells of some thousands of spins): 25 s on 16 vCPUs (AMD EPYC).", "Together these used 42 vCPU-minutes."]}}